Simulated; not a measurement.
{"formula": "Au2GeTe", "space_group": "R-3m", "property": "band gap", "method": {"name": "HSE06, without phonons or spin–orbit coupling, but for the values that name the coupling", "program": "dft", "known_error": "In our tests HSE06 closed several narrow gaps, of up to 0.3 eV, and an optical one of 0.75 eV. A zero can also be false where the real crystal has a lower symmetry."}, "notes": ["The calculation keeps the crystal's symmetry, so it could miss a gap that needs orbitals or charges to order, or atoms to pair."], "structure": {"cell": {"a": 4.045, "c": 18.197}, "sites": [["Au", "6c", 0, 0, 0.2609], ["Ge", "3a", 0, 0, 0], ["Te", "3b", 0, 0, 0.5]], "relaxed_in": "r²SCAN", "starting_structure": "a calculated one from the Alexandria database"}, "values": {"band_gap_eV": 0.0, "band_gap_with_spin_orbit_eV": 0.0}, "ground_state": {"method": "r²SCAN", "program": "dft", "energy_above_hull_meV_per_atom": 136, "band_gap_eV": 0.0, "band_gap_with_spin_orbit_eV": 0.0, "magnetic_order": "none"}, "notes_on_the_results": {"notes": ["When HSE06 is made self-consistent with spin–orbit coupling, there is still no gap."]}, "run_times": {"this_property": ["HSE06 single point with band energies (4 atoms, 196 k-points, bands at 8 k-points): 11 s on 16 vCPUs (AMD EPYC).", "r²SCAN+SOC single point with band energies (4 atoms, 320 k-points, with a search for the band edges over many further k-points): 6 s on 16 vCPUs (AMD EPYC).", "HSE06+SOC single point with band energies (4 atoms, 196 k-points, bands at 2 k-points): 78 s on 16 vCPUs (Intel Xeon).", "Together these used 25 vCPU-minutes."]}}